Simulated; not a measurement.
{"formula": "SmIr3B2", "space_group": "P6/mmm", "property": "relaxed structure and formation energy", "method": {"name": "r²SCAN", "program": "our DFT code", "known_error": "On compounds of trivalent lanthanides with 4f in the core in our tests, it missed measured volumes by 1.5% and five formation enthalpies by 0.1 eV per atom on average. Its competing phases and elements may have used one too. Put on one zero, their energies agreed within 0.13 meV per atom in nine of ten, but about one magnetic run in fifty ended in another state."}, "notes": ["A learned potential took the relaxation's first steps, and DFT finished it. No distortion of lower symmetry was looked for, except any that an order of spins or orbitals brings, so the crystal may be unstable against one.", "The values with spin–orbit coupling rest on a further run, with no atom moved. All the others leave it out. In our tests on six compounds, our DFT code and VASP differed by 0.01 eV per atom on average in the coupling's effect on the formation energy. The coupling's change in the states at the Fermi level is from a coarse mesh of k-points, which in our tests left it up to 0.06 per eV per atom off.", "The hull is built from a list of measured and predicted phases of these elements, in the same method. Most of those were relaxed by a learned potential and then loosely by DFT, which in a few left the potential's cell as it was.", "The states at the Fermi level are averaged over about 0.1 eV.", "Our list of phases has no other structure of this formula, so none was compared.", "Sm is calculated as trivalent, with its 4f electrons held in the core, so their moment and levels are left out. Its PAW file is pslibrary's, regenerated with an added f projector that was set by agreement with VASP.", "Holding 4f in the core leaves false steps in formation energy from one lanthanide to the next. The energy above the hull mostly cancels these steps. A frozen 4f shell overstates the lanthanides' contraction. In our r²SCAN tests against measured cells, insulators' volumes were typically 2% too large with Pr or Nd and 1 to 2% too small with Dy to Tm, against 0.5% too large with Y, La or Lu.", "Its values with spin–orbit coupling are our DFT code's without it, plus the changes that VASP finds in r²SCAN, since our DFT code can't add it with our PAW files that hold 4f electrons in the core."], "structure": {"cell": {"a": 5.48, "c": 3.127}, "sites": [["Sm", "1a", 0, 0, 0], ["Ir", "3g", 0.5, 0, 0.5], ["B", "2c", "1/3", "2/3", 0]], "relaxed_in": "r²SCAN", "before_relaxation": {"source": "a calculated one from the Materials Project", "space_group": "P6/mmm", "cell": {"a": 5.475, "c": 3.15}, "sites": [["Sm", "1a", 0, 0, 0], ["Ir", "3g", 0.5, 0, 0.5], ["B", "2c", "1/3", "2/3", 0]]}}, "values": {"formation_energy_eV_per_atom": -0.741, "energy_above_hull_meV_per_atom": 20, "band_gap_eV": 0.0, "states_at_fermi_level_per_eV_per_atom": 0.29, "unenhanced_sommerfeld_coefficient_mJ_per_K2_per_mol_of_atoms": 0.68, "density_g_per_cm3": 15.29, "volume_Å3_per_atom": 13.55, "magnetic_order_without_4f_moments": "none", "formation_energy_with_spin_orbit_eV_per_atom": -0.721, "band_gap_with_spin_orbit_eV": 0.0, "states_at_fermi_level_with_spin_orbit_per_eV_per_atom": 0.32, "dimensions_of_bonding": 3, "is_polar": false, "nearest_neighbours_Å": {"Ir–B": 2.22, "Sm–Sm": 3.13}, "neighbours": {"Sm": "2 Sm at 3.13 Å, 12 Ir at 3.15 Å and 6 B at 3.16 Å", "Ir": "4 B at 2.22 Å, 4 Ir at 2.74 Å and 4 Sm at 3.15 Å [2 more Ir at 3.13 Å]", "B": "6 Ir at 2.22 Å and 3 Sm at 3.16 Å [BIr₆Sm₃ tricapped trigonal prism]"}, "lowest_mixture_of_other_formulas": [{"formula": "Sm2Ir5B4", "space_group": "Fmmm", "share_of_atoms": 0.458, "formation_energy_eV_per_atom": -0.822, "structure_is_from": "OQMD"}, {"formula": "Sm2Ir9B6", "space_group": "P6/mmm", "share_of_atoms": 0.354, "formation_energy_eV_per_atom": -0.66, "structure_is_from": "Alexandria"}, {"formula": "Sm2Ir5B2", "space_group": "R-3m", "share_of_atoms": 0.188, "formation_energy_eV_per_atom": -0.801, "structure_is_by_analogy": true}], "energy_above_that_mixture_meV_per_atom": 20}, "notes_on_the_results": {"notes": ["The formation energy is relative to rhombohedral Sm, fcc Ir and α-rhombohedral B.", "No lower state came from starting with parallel spins.", "Its electrons could fill whole bands, but these overlap the next by at least 1.25 eV."]}, "run_times": {"relaxation_and_ground_state": ["The learned potential PET-OMat, first guess at the structure, which DFT may not use (6 atoms): 7 s on 4 vCPUs (Intel Xeon).", "Our DFT code, r²SCAN single point, 5 runs (6 atoms): from 7 s (539 k-points, light settings) to 10 s (539 k-points, spin-polarised, light settings) on 4 vCPUs (AMD EPYC), summing to 44 s.", "Our DFT code, r²SCAN relaxation, 2 runs (6 atoms): 14 s (588 k-points, 6 steps) and 17 s (1,296 k-points, 4 steps) on 4 vCPUs (AMD EPYC).", "Our DFT code, r²SCAN single point with band energies (6 atoms, 637 k-points, bands at 223 k-points): 11 s on 4 vCPUs (AMD EPYC)."]}}